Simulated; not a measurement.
{"formula": "NbRhP2", "space_group": "Pnma", "property": "electric field gradients and quadrupole couplings", "method": {"name": "r²SCAN", "program": "dft", "known_error": "In our tests on 74 crystals, 83 quadrupole couplings of various elements lay typically 10% from the measured ones, and within 25% four times in five, though small ones can be far off."}, "notes": ["The gradients are for atoms at rest. Vzz is the tensor's principal value of largest size. A coupling is the size of eQVzz/h, for the isotope's tabulated quadrupole moment Q (Stone, IAEA, INDC(NDS)-0833, 2021). A site's number counts its element's sites in the structure's order."], "caution": "Some of these results are doubtful; see the notes after them.", "structure": {"cell": {"a": 5.51, "b": 3.39, "c": 12.536}, "sites": [["Nb", "4c", 0.0038, 0.25, 0.1711], ["Rh", "4c", 0.0036, 0.25, 0.4094], ["P", "4c", 0.1555, 0.25, 0.6959], ["P", "4c", 0.1817, 0.25, 0.9645]], "relaxed_in": "r²SCAN", "starting_structure": "a calculated one from the Alexandria database"}, "values": {"sites": {"Nb": {"Vzz_1e21_V_per_m2": -2.9, "asymmetry": 0.42, "Vzz_axis": "at 83° to its shortest bond (to P)", "isotope": "93Nb", "quadrupole_coupling_size_MHz": 22.5, "highest_NQR_line_MHz": 3.69}, "Rh": {"Vzz_1e21_V_per_m2": -3.9, "asymmetry": 0.78}, "P1": {"Vzz_1e21_V_per_m2": 3.32, "asymmetry": 0.44}, "P2": {"Vzz_1e21_V_per_m2": -5.07, "asymmetry": 0.83}}}, "ground_state": {"method": "r²SCAN", "program": "dft", "energy_above_hull_meV_per_atom": 37, "magnetic_order": "none"}, "notes_on_the_results": {"notes": ["By Löwdin's projections, Nb's d orbitals hold 4.41 electrons, and dxy + dx²−y² − (dxz + dyz)/2 − dz² is −0.09, with z along the axis of Vzz. These counts move charge from anions to cations, so they compare only between sites with like neighbours, and to about 0.03 electron. A positive imbalance makes Vzz more positive, but uneven p orbitals, which aren't counted, often outweigh it.", "At Rh, P1 and P2, a coarser mesh of k-points may change the gradient by up to a quarter, or by 0.04 × 10²¹ V/m² where it is small.", "Where the asymmetry is near 1, Vzz's sign and axis say little."]}, "run_times": {"this_property": ["r²SCAN single point with electric field gradients, 2 runs (16 atoms): 9 s (378 k-points) and 14 s (792 k-points) on 16 vCPUs (AMD EPYC).", "r²SCAN single point (16 atoms, 378 k-points): 13 s on 16 vCPUs (AMD EPYC).", "Together these used 9.6 vCPU-minutes."]}}